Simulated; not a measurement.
{"formula": "Ba2Sc2Bi2As", "space_group": "I4/mmm", "property": "optical response and colour of a metal", "method": {"name": "r²SCAN+rVV10", "program": "dft", "known_error": "In our tests on 21 metals, its reflectance near 633 nm missed the measured one by 4 percentage points in the median, but by 19 to 28 in copper, TiN and AuAl₂, and in an earlier test by 38 in VN."}, "notes": ["The spectrum is that of independent particles, without local fields or spin–orbit coupling. The free electrons' damping isn't calculated, but taken as 0.1 eV. The transitions between bands are smeared by 0.1 eV, and their lifetimes, which would smooth peaks and dips, are left out.", "A reflectance is a flat surface's at normal incidence, and the colour is that of its mirror reflection in daylight. They and ε are means over polarisations. The film is free-standing and has that mean ε, and the sunlight is AM1.5G. The sphere is far smaller than the wavelength, and a value for a range is a mean over photon energy. The dip is the lowest clear local minimum from 390 to 750 nm, and its place is only rough.", "The lowest plasmon is taken as the first energy at which ε₁ rises through zero with an ε₂ under 2, or under 5 if that zero is sharp. The strongest peak of energy loss can lie far higher. Over 8 eV ε₁ often grazes zero, so the plasmon can be many eV wide, and another zero could have counted. Its energy hasn't been tested against measurement."], "structure": {"cell": {"a": 5.085, "c": 17.889}, "sites": [["Ba", "4e", 0, 0, 0.1749], ["Sc", "4c", 0, 0.5, 0], ["Bi", "4e", 0, 0, 0.3825], ["As", "2a", 0, 0, 0]], "relaxed_in": "r²SCAN+rVV10", "starting_structure": "a calculated one from the Alexandria database"}, "values": {"unscreened_plasma_energy_of_free_electrons_eV": 1.92, "least_unscreened_plasma_energy_over_polarisations_eV": 1.21, "polarisation_of_plasmon_and_onset": "across c", "lowest_plasmon_eV": 10.27, "interband_onset_eV": null, "reflectance_percent": {"450 nm": 41, "550 nm": 39, "633 nm": 40, "650 nm": 39}, "permittivity_at_633_nm": {"ε1": 9.4, "ε2": 12}, "dip_in_reflectance": {"wavelength_nm": 400, "reflectance_percent": 37}, "interband_ε2": {"0.5 eV": 21, "0.75 eV": 7.9, "1 eV": 6.7, "1.25 eV": 9.4, "1.5 eV": 7.8, "2 eV": 12, "3 eV": 11, "5 eV": 5.8}, "colour_CIELAB": {"L*": 69, "a*": 1, "b*": -3, "C*": 3}, "sunlight_absorbed_by_an_opaque_piece_percent": 61, "daylight_through_a_10_nm_film_percent": 35, "width_of_hyperbolic_range_eV": 0.0, "absorption_of_a_small_sphere_in_water_um2_per_um3": {"400 to 700 nm": 13, "700 to 1350 nm": 5.2}, "mean_interband_ε2_from_800_to_2500_nm": 9.1}, "ground_state": {"method": "r²SCAN+rVV10", "program": "dft", "energy_above_hull_meV_per_atom": 66, "magnetic_order": "none"}, "notes_on_the_results": {"notes": ["The free electrons' plasma energy is 1.92 eV (2.2 across c and 1.2 along c). The plasmon is given for light polarised across c, where the crystal conducts best. That polarisation's ε₁ first rises through zero at 0.73 eV, but with an ε₂ of 11 that is too damped to count as a plasmon. The lowest zero that is sharp, or has little loss, is the plasmon at 10.27 eV.", "Up to 8 eV, the mean ε₂ of the transitions between bands has local peaks of 13 at 2.8 eV and 5.2 at 6.0 eV. For light polarised across c, the ε₂ of the transitions between bands is already over 1 at 0.3 eV, the lowest energy that is looked at, so no onset is given. A clear window, in which it stays under 1 just above the plasmon, is looked for only where the plasmon lies under 5 eV.", "Between 0.5 and 5 eV, a small sphere of it in water absorbs with its most prominent peak at 0.71 eV, where its cross-section for each volume is 6.8 μm² per μm³ and ε is 1.8 + 6.6i for the polarisation that absorbs most. By 5 eV that cross-section has risen further, to 88. The sphere's plasmon needs ε₁ near −3.5 and a small ε₂.", "From 5.63 eV to 6.04 eV, ε₁ is negative for one polarisation and positive for another, and that is the widest of several such stretches. But to count as hyperbolic it has to be larger in size than ε₂ in both, and no such range is 0.05 eV wide. Within that stretch it comes nearest at 5.91 eV, where ε is −0.80 + 5.4i across c and 0.66 + 4.7i along c."]}, "run_times": {"this_property": ["r²SCAN+rVV10 single point with independent-particle optics (7 atoms, 243 k-points, 128 bands, k·p interpolation between the k-points): 66 s on 4 vCPUs (AMD EPYC)."]}}